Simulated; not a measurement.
{"formula": "MgCr2Pt9", "space_group": "P4/mmm", "property": "Bader charges", "method": {"name": "r²SCAN, with Bader's analysis of the density", "program": "our DFT code", "known_error": "In our tests on over 100 crystals, our DFT code's and VASP's mean charges of an element differed by 0.01 e in the median, and by about 0.3 e at most, in perchlorates, where our DFT code's match a calculation with all the electrons."}, "notes": ["Sites are numbered by element in the order of the structure's list, and are given only where an element's atoms differ by 0.05 e or more.", "A Bader charge is not an oxidation state: in a salt it's usually smaller, and in an alloy it also counts how the atoms share the space.", "Our own script averages the atoms' charges, and gives any maximum of the density on a bond between two like atoms of a non-metal or metalloid to those atoms.", "Electrons between the atoms, as in an electride, count as an atom's unless the density has a maximum there.", "The values leave out spin–orbit coupling.", "The remaining notes are on the crystal's structure and ground state.", "r²SCAN can give a metal moments that are too large, or that the real one lacks, and can choose the wrong order."], "caution": "The crystal's structure or ground state is in some doubt; see the notes after the results.", "values": {"mean_charges_e": {"Mg": 1.66, "Cr": 1.19, "Pt": -0.45}, "charges_of_unlike_sites_e": {"Pt1": -0.57, "Pt2": -0.4, "Pt3": -0.39, "Pt4": -0.47}, "mean_basin_volumes_Å3": {"Mg": 4.9, "Cr": 9.4, "Pt": 17.3}}, "structure": {"cell": {"a": 3.907, "c": 11.729}, "sites": [["Mg", "1a", 0, 0, 0], ["Cr", "2g", 0, 0, 0.3347], ["Pt", "1c", 0.5, 0.5, 0], ["Pt", "2e", 0, 0.5, 0.5], ["Pt", "2h", 0.5, 0.5, 0.334], ["Pt", "4i", 0, 0.5, 0.1694]], "relaxed_in": "r²SCAN", "starting_structure": "a calculated one from the Alexandria database"}, "ground_state": {"method": "r²SCAN", "program": "our DFT code", "energy_above_hull_meV_per_atom": 0, "magnetic_order": "antiferromagnetic"}, "notes_on_the_results": {"notes": ["The remaining notes are on the crystal's structure and ground state.", "A non-collinear magnetic order, of which none was calculated, is likely to be lower.", "In its magnetic order, a distortion shifts atoms by up to 0.03 Å, which is averaged out in the structure that is given."]}, "run_times": {"this_property": ["Our DFT code, r²SCAN single point with Bader charges (48 atoms, 192 k-points, spin-polarised): 6.3 min on 16 vCPUs (AMD EPYC)."]}}